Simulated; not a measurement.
{"material": "amorphous SiO₂/largely crystalline HfO₂ with an oxide layer of 75% Y and 25% W", "family": "dipole layers between amorphous silica and largely crystalline hafnia", "design": {"dopant": "Y", "codopant": "W", "share": 25}, "added_cations_1e14_per_cm2": {"W": 1.81, "Y": 5.44}, "method": "Learned potentials made this structure. NEP89 quenched the two films, and PET-MAD relaxed them, and then, with every mass set to 25 u, melted the middle of the stack at 5000 K, held it at 3200 K for 4.5 ps, cooled it to 1400 K in 9 ps and then to 100 K, and relaxed it. r²SCAN at 500 eV (PAW, Γ point, dipole correction) then relaxed it for up to 12 steps, towards 0.12 eV/Å. Atoms tagged 0 stayed where the potentials put them, and those tagged 2 moved as one body. The undoped stacks' and crystalline oxides' values were calculated beforehand in the DFT code, with the same PAW files. A threshold shift is the vacuum step of a blank, which is the same stack with a layer of HfO₂, less this stack's.", "check_against_measurements": "This method missed its check: for six elements, differences between mean shifts were 0.32 V off, where 0.25 was allowed and predicting no change gives 0.44. That supports a large change's direction, and not its size. The other quantities are unchecked. No measured shift was compared for W. Measured with Y alone, in other stacks: −0.14 V for 0.1 nm of its oxide, and −0.22 V for 0.7 nm (Zheng et al., IEEE Transactions on Electron Devices, 2022).", "limits": "There is no silicon channel, gate metal or fixed charge, and the layer was put at the interface by hand. The potentials have no explicit long-range electrostatics. PET-MAD's energies favour large dipoles more than r²SCAN's do, so it probably exaggerates differences between layers. The slab's free faces can set its gap. The melt's height is fixed by an assumed volume for each oxide, which the added thickness mostly repeats.", "note": "This is one small glass. Its step scatters from glass to glass by 0.6 to 1.2 V, depending on the layer, so only the mean of many is a prediction. A state's shares are as the DFT code divides it among the atoms, and another division would give other shares.", "zero_of_the_shifts": "The blank only adds HfO₂ to HfO₂, which should shift nothing, yet its vacuum step lies 0.26 ± 0.05 V from that of the stack with no layer, for an unknown cause. So the zero of these shifts is unsure by about that much, and those from the blank were mostly more negative than the measured ones.", "threshold_shift_of_all_cells_V": {"mean": -0.401, "standard_error": 0.072, "cells": 128, "mean_from_the_stack_with_no_layer": -0.137}, "r2SCAN": {"vacuum_step_hafnia_less_silica_eV": -0.698, "slab_gap_eV": 2.614, "highest_filled_state_shares": {"O": 0.95, "Si": 0.0, "Hf": 0.05, "Y": 0.0, "W": 0.0}, "lowest_empty_state_shares": {"O": 0.4, "Si": 0.0, "Hf": 0.04, "Y": 0.01, "W": 0.55}, "threshold_shift_V": -0.92, "largest_force_left_eV_per_angstrom": 0.392, "dopants": {"W": {"effective_coordination_number": 4.9, "oxygen_bond_angstrom": 1.875, "share_of_its_oxygens_on_Si": 0.1, "share_of_its_oxygens_on_Hf": 0.5}, "Y": {"effective_coordination_number": 4.71, "oxygen_bond_angstrom": 2.23, "share_of_its_oxygens_on_Si": 0.15, "share_of_its_oxygens_on_Hf": 0.73}}, "Si_O_Si_bridges": 45, "oxygens_on_one_Si": 6, "O_O_bonds": 0}, "structure_from_the_learned_potentials": {"cell_angstrom": [10.5, 10.5, 30.0], "elements": "O O O O Si O Si O O O O O Si O O Si Si Si O Si Si O O O Si O Si O O Si O O O Si O O O O O Si Si O O Si O O O O O Si Si O O O O O O Si Si O Si O O O Si Si O O Si O O Si O O Hf Hf O O O O O O O O O Hf Hf O Hf O Hf Hf Hf Hf O O Hf O Hf O O O O O O O O Hf Hf O Hf Hf Hf O O O Hf O O O O O O Hf O Hf O O O O O O Hf Hf O O O Hf O O O O Hf Hf O Y O O O Y O Y Y O O O O O O W Y O O W O Y O", "tags": "10110000110111101011100100001110110111110001000101110100000011100101001011211212112221121211122221221211121222221122222121121111121221211112221211111111111111111111111", "positions_angstrom": [[4.136, 8.681, 9.566], [8.443, 6.073, 7.987], [9.341, 6.69, 13.485], [0.659, 8.918, 16.542], [9.724, 2.888, 8.468], [2.887, 0.908, 8.173], [4.263, 3.494, 7.14], [10.034, 6.24, 5.977], [0.938, 9.19, 10.175], [9.734, 8.793, 12.093], [4.219, 4.968, 6.474], [9.759, 6.494, 10.59], [3.533, 1.79, 9.411], [5.309, 6.492, 10.509], [1.261, 5.335, 12.691], [7.697, 0.242, 5.998], [3.305, 2.99, 12.108], [8.454, 5.959, 6.354], [8.171, 1.392, 12.227], [2.679, 5.923, 12.124], [6.674, 6.037, 11.251], [3.634, 6.554, 8.335], [2.22, 6.694, 6.171], [0.146, 0.698, 11.728], [1.938, 1.7, 7.086], [7.77, 4.581, 5.763], [6.352, 8.117, 6.257], [4.83, 7.526, 6.113], [7.595, 5.112, 10.253], [5.015, 9.774, 10.366], [10.107, 3.253, 12.091], [3.028, 2.708, 6.384], [8.916, 8.861, 9.202], [8.977, 5.556, 9.461], [8.655, 2.882, 7.281], [9.309, 2.009, 9.812], [3.299, 7.176, 13.001], [3.75, 9.461, 14.299], [2.737, 2.277, 10.732], [9.535, 1.861, 11.441], [7.491, 9.409, 8.641], [9.236, 10.458, 5.554], [0.541, 7.594, 8.072], [0.584, 9.661, 11.675], [6.641, 9.567, 5.525], [3.904, 3.24, 8.733], [10.012, 4.357, 9.103], [6.61, 9.679, 10.008], [6.643, 8.289, 7.84], [3.953, 7.08, 9.795], [9.195, 7.208, 11.975], [1.928, 9.365, 12.491], [7.672, 0.173, 7.632], [6.527, 1.712, 18.843], [0.144, 10.117, 7.839], [0.609, 8.67, 5.67], [5.844, 3.1, 6.969], [0.024, 8.908, 8.92], [0.727, 7.261, 6.471], [7.322, 1.73, 5.446], [0.728, 3.82, 13.169], [2.049, 2.865, 13.123], [2.651, 6.64, 10.658], [1.306, 0.767, 5.914], [0.179, 10.134, 6.209], [3.412, 8.809, 12.891], [0.671, 2.4, 7.887], [6.902, 3.999, 14.993], [3.73, 6.478, 6.738], [7.495, 7.1, 5.712], [4.689, 0.798, 9.959], [7.357, 3.101, 6.352], [1.976, 1.942, 19.769], [2.345, 9.671, 19.453], [7.442, 7.085, 24.126], [5.939, 3.448, 20.234], [6.664, 7.617, 13.927], [8.59, 1.836, 24.554], [8.521, 1.549, 17.107], [8.916, 3.587, 22.741], [10.398, 8.908, 20.968], [4.858, 8.818, 20.999], [3.34, 5.332, 24.552], [0.942, 3.583, 22.548], [0.903, 8.835, 24.507], [1.037, 0.214, 20.398], [3.505, 5.358, 18.213], [8.591, 8.834, 24.554], [0.685, 3.534, 20.264], [6.19, 3.588, 22.542], [9.135, 8.712, 19.43], [4.85, 10.323, 15.618], [5.451, 7.149, 20.212], [7.442, 3.586, 24.128], [3.346, 8.839, 24.55], [6.149, 8.837, 24.495], [4.782, 8.838, 23.021], [4.918, 1.895, 20.927], [10.033, 8.836, 23.032], [3.345, 1.836, 24.55], [0.531, 7.572, 18.927], [3.661, 3.586, 22.733], [9.138, 9.756, 14.973], [5.017, 3.879, 18.381], [7.876, 3.429, 20.009], [3.666, 7.086, 22.741], [8.055, 10.336, 19.956], [4.781, 1.838, 23.021], [7.445, 0.084, 24.127], [0.901, 1.837, 24.509], [10.033, 1.837, 23.033], [2.195, 3.584, 24.131], [10.009, 0.169, 16.575], [6.111, 8.816, 16.134], [8.914, 7.089, 22.736], [6.145, 5.336, 24.498], [2.195, 7.086, 24.132], [6.192, 7.084, 22.54], [0.944, 7.088, 22.547], [5.114, 5.278, 20.832], [3.665, 0.088, 22.734], [6.384, 0.654, 14.412], [8.508, 8.497, 17.435], [2.2, 0.085, 24.133], [0.923, 1.546, 16.494], [0.455, 3.82, 16.648], [10.204, 3.225, 18.539], [4.663, 1.702, 16.358], [10.083, 1.805, 20.856], [0.897, 5.34, 24.499], [10.373, 5.642, 16.669], [8.587, 5.338, 24.551], [4.779, 5.335, 23.023], [8.632, 1.74, 19.171], [6.149, 1.838, 24.494], [10.436, 5.375, 20.898], [7.436, 6.491, 16.145], [1.403, 6.73, 20.456], [7.474, 7.485, 19.544], [8.918, 0.086, 22.742], [0.944, 0.085, 22.552], [6.193, 0.085, 22.541], [2.196, 8.481, 17.758], [10.029, 5.339, 23.027], [0.151, 3.755, 14.653], [7.706, 9.71, 13.456], [4.886, 5.876, 15.093], [5.752, 9.03, 18.567], [2.122, 4.907, 19.704], [2.808, 1.633, 17.659], [2.371, 3.874, 17.213], [5.9, 0.066, 20.251], [6.39, 2.789, 16.916], [6.499, 5.183, 12.66], [4.661, 2.328, 12.6], [2.884, 6.785, 17.03], [7.592, 7.366, 11.576], [10.226, 0.012, 18.709], [4.65, 9.383, 11.922], [6.698, 7.857, 17.559], [6.598, 2.614, 13.266], [3.616, 4.606, 11.971], [5.555, 6.488, 18.13], [6.493, 5.929, 14.56], [3.358, 7.04, 19.604], [9.679, 7.337, 15.664], [3.366, 10.001, 17.003]]}, "structure_after_r2SCAN": {"cell_angstrom": [10.5, 10.5, 30.0], "elements": "O O O O Si O Si O O O O O Si O O Si Si Si O Si Si O O O Si O Si O O Si O O O Si O O O O O Si Si O O Si O O O O O Si Si O O O O O O Si Si O Si O O O Si Si O O Si O O Si O O Hf Hf O O O O O O O O O Hf Hf O Hf O Hf Hf Hf Hf O O Hf O Hf O O O O O O O O Hf Hf O Hf Hf Hf O O O Hf O O O O O O Hf O Hf O O O O O O Hf Hf O O O Hf O O O O Hf Hf O Y O O O Y O Y Y O O O O O O W Y O O W O Y O", "tags": "10110000110111101011100100001110110111110001000101110100000011100101001011211212112221121211122221221211121222221122222121121111121221211112221211111111111111111111111", "positions_angstrom": [[4.141, 8.784, 9.426], [8.443, 6.073, 7.987], [9.061, 6.711, 13.391], [0.708, 9.282, 16.096], [9.724, 2.888, 8.468], [2.887, 0.908, 8.173], [4.263, 3.494, 7.14], [10.034, 6.24, 5.977], [0.947, 9.223, 10.168], [9.792, 8.765, 12.073], [4.219, 4.968, 6.474], [9.735, 6.501, 10.551], [3.504, 1.81, 9.412], [5.267, 6.586, 10.427], [1.157, 5.497, 12.533], [7.697, 0.242, 5.998], [3.236, 3.123, 12.028], [8.454, 5.959, 6.354], [8.129, 1.449, 12.094], [2.614, 6.071, 12.045], [6.628, 6.113, 11.135], [3.634, 6.554, 8.335], [2.22, 6.694, 6.171], [0.126, 0.717, 11.708], [1.938, 1.7, 7.086], [7.77, 4.581, 5.763], [6.352, 8.117, 6.257], [4.83, 7.526, 6.113], [7.551, 5.124, 10.191], [5.0, 9.826, 10.309], [10.08, 3.308, 11.889], [3.028, 2.708, 6.384], [8.915, 8.866, 9.206], [8.963, 5.546, 9.448], [8.655, 2.882, 7.281], [9.29, 1.959, 9.741], [3.25, 7.24, 13.019], [3.945, 9.547, 14.266], [2.667, 2.316, 10.698], [9.524, 1.864, 11.36], [7.491, 9.409, 8.641], [9.236, 10.458, 5.554], [0.541, 7.594, 8.072], [0.603, 9.687, 11.677], [6.641, 9.567, 5.525], [3.904, 3.24, 8.733], [10.012, 4.357, 9.103], [6.603, 9.731, 9.988], [6.643, 8.289, 7.84], [3.926, 7.204, 9.741], [9.113, 7.263, 11.882], [1.935, 9.45, 12.544], [7.672, 0.173, 7.632], [6.649, 2.167, 18.493], [0.144, 10.117, 7.839], [0.609, 8.67, 5.67], [5.844, 3.1, 6.969], [0.024, 8.908, 8.92], [0.727, 7.261, 6.471], [7.322, 1.73, 5.446], [0.63, 3.969, 12.974], [1.976, 3.052, 13.051], [2.616, 6.881, 10.631], [1.306, 0.767, 5.914], [0.179, 10.134, 6.209], [3.438, 8.879, 12.916], [0.671, 2.4, 7.887], [7.194, 4.188, 14.702], [3.73, 6.478, 6.738], [7.495, 7.1, 5.712], [4.688, 0.866, 9.968], [7.357, 3.101, 6.352], [2.102, 2.244, 19.348], [2.35, 9.781, 19.217], [7.575, 7.446, 23.697], [6.063, 3.832, 19.836], [6.299, 7.626, 13.603], [8.722, 2.196, 24.125], [8.61, 1.921, 16.748], [9.049, 3.948, 22.312], [10.458, 9.256, 20.553], [4.977, 9.191, 20.51], [3.472, 5.693, 24.122], [1.075, 3.944, 22.119], [1.036, 9.196, 24.077], [1.159, 0.548, 20.006], [3.57, 5.718, 17.624], [8.724, 9.194, 24.125], [0.857, 3.902, 19.884], [6.323, 3.948, 22.112], [9.219, 9.162, 19.021], [4.981, 10.574, 15.597], [5.434, 7.472, 19.775], [7.575, 3.946, 23.698], [3.478, 9.2, 24.121], [6.282, 9.198, 24.066], [4.914, 9.198, 22.592], [5.038, 2.255, 20.5], [10.166, 9.197, 22.603], [3.477, 2.197, 24.121], [0.522, 7.9, 18.483], [3.794, 3.946, 22.304], [9.145, 10.097, 14.6], [5.172, 4.385, 17.985], [8.009, 3.858, 19.634], [3.798, 7.447, 22.312], [8.165, 10.784, 19.554], [4.914, 2.198, 22.591], [7.578, 0.445, 23.698], [1.033, 2.198, 24.08], [10.166, 2.198, 22.604], [2.328, 3.945, 23.702], [10.044, 0.526, 16.155], [6.486, 9.128, 15.432], [9.047, 7.45, 22.306], [6.277, 5.697, 24.069], [2.328, 7.446, 23.702], [6.324, 7.445, 22.11], [1.076, 7.449, 22.118], [5.219, 5.637, 20.456], [3.797, 0.449, 22.305], [6.345, 1.012, 14.258], [8.66, 8.908, 17.021], [2.332, 0.446, 23.703], [0.949, 1.904, 16.083], [0.466, 4.146, 16.299], [10.324, 3.58, 18.184], [4.737, 2.006, 16.15], [10.215, 2.172, 20.446], [1.03, 5.701, 24.07], [10.472, 5.989, 16.343], [8.72, 5.699, 24.121], [4.911, 5.696, 22.594], [8.752, 2.172, 18.799], [6.282, 2.199, 24.065], [10.573, 5.728, 20.479], [7.519, 6.847, 15.871], [1.48, 7.118, 19.994], [7.376, 8.128, 19.051], [9.05, 0.446, 22.312], [1.076, 0.446, 22.122], [6.325, 0.446, 22.112], [2.176, 8.832, 17.36], [10.162, 5.7, 22.597], [-0.076, 3.972, 14.392], [7.494, 9.923, 13.364], [5.059, 5.715, 15.213], [5.882, 9.852, 17.63], [2.18, 5.268, 19.151], [2.822, 2.052, 17.212], [2.438, 4.247, 16.686], [6.014, 0.449, 19.78], [6.467, 3.142, 16.553], [6.418, 5.244, 12.507], [4.618, 2.523, 12.508], [2.892, 7.207, 16.551], [7.553, 7.445, 11.384], [10.348, 0.342, 18.298], [4.612, 9.399, 11.838], [6.826, 8.347, 17.07], [6.627, 2.841, 13.0], [3.498, 4.737, 11.803], [5.538, 7.142, 17.661], [6.549, 6.056, 14.399], [3.43, 7.335, 19.147], [9.788, 7.653, 15.343], [3.289, 10.414, 16.759]]}, "run_times": ["melt and quench of 2 cells with the learned potential PET-MAD, 64 runs (167 atoms): 2,083 to 6,681 s each on 4 vCPUs (AMD EPYC, Intel Xeon).", "r²SCAN relaxation, 128 runs (167 atoms): 107 to 625 s each on 16 vCPUs (AMD EPYC, Intel Xeon).", "HSE06 single point, 4 runs (167 atoms): 434 to 575 s each on 16 vCPUs (AMD EPYC)."]}